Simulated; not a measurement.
{"material": "Pm-3n Nb₃Ge(100) on P-3m1 Ta₂C(0001)", "family": "joints between two conductors", "design": {"substrate": "Ta2C", "film": "Nb3Ge", "fit": 1}, "method": "One abrupt interface between two stoichiometric slabs in vacuum, at 0 K, with the film strained to the substrate. Indices are on the axes of each space group's standard setting. Each crystal was relaxed beforehand in r²SCAN+rVV10 in VASP. The learned potential PET-MAD ranked its faces and endings, and with D3 chose the arrangement, and but for magnetic metals and some other magnets set the film's thinning and inner displacements and each slab's far face, which DFT holds as they are. r²SCAN+rVV10 in our DFT code (PAW, 480 eV, dipole correction) relaxed up to 6 Å on each side of the interface, and the same atoms of each slab alone, for up to three pairs of endings. The values are those of the pair with the highest work of separation less the cost of its two cuts, which is the potential's less what the bare slabs gain in DFT.", "check_against_measurements": {"summary": "The works were compared with published values for 30 pairs. The 6 pairs of solid elements, whose values rest on estimated surface energies, were 0.27 J/m² off (root mean square), but the 24 of a metal on a carbide, nitride or boride, mostly measured as liquid drops and then raised by 28% (the median by which the solid metals' calculated surface energies exceed their liquids' measured surface tensions), were 1.3 J/m² too high on average, and their differences hardly beat predicting none (1.15 against 1.26 J/m²). The work functions of 41 faces, nearly all of elements, were 0.31 eV off, and 0.11 eV too low on average. Works between other compounds, and the distance, are unchecked. About a fifth of the library was added after this comparison: most of its magnets, ordered alloys and semimetals, every crystal of over 24 atoms, and those with Pr, Nd or a noble gas.", "properties": {"work of separation": {"bar": "missed, with an error in a change of 1.18 J/m², against a bar of 0.45 and 1.44 for predicting no change", "least_change_taken_as_resolved": "1.45 J/m²"}, "contact potential": {"bar": "missed, with an error in a change of 0.41 eV, against a bar of 0.30 and 0.82 for predicting no change", "least_change_taken_as_resolved": "0.45 eV"}}}, "warnings": ["Nothing tests how far the two crystals would react in time, or whether this interface could be grown. Other faces, endings or oxygen contents can give very different values."], "substrate": {"formula": "Ta2C", "space_group": "P-3m1", "lattice_lengths_A": [3.103, 3.103, 4.935], "face": "(0001)", "cells_in_the_ending": 1, "outer_planes_before_relaxing": "Ta, C at 1.3 Å, Ta at 2.5 Å", "on_the_relaxed_bare_face": "each element's outermost atom lies at a depth of 0.0 Å for Ta and 1.2 Å for C", "bare_work_function_eV": 5.05}, "film": {"formula": "Nb3Ge", "space_group": "Pm-3n", "lattice_lengths_A": [5.134, 5.134, 5.134], "face": "(100)", "cells_in_the_ending": 1, "outer_planes_before_relaxing": "Nb₂Ge, Nb at 1.3 Å, Nb₂Ge at 2.6 Å", "on_the_relaxed_bare_face": "each element's outermost atom lies at a depth of 0.0 Å for Ge and 0.1 Å for Nb", "note": "The lattice lengths are the unstrained crystal's, and the bare levels the strained film's.", "bare_work_function_eV": 4.1}, "fit": "3 cells of Nb₃Ge(100) on 10 of Ta₂C(0001), with [010] along [1-100], in 83.4 Å² and 150 atoms; the film is strained by +4.7% and +0.7% in the plane and −1.7% along its normal", "values": {"work_of_separation_J_per_m2": 4.88, "shortest_distance_across_A": 2.73, "contact_potential_eV": -0.95}, "standard_errors": {}, "definitions": {"work_of_separation_J_per_m2": "The energy to part the interface into two relaxed slabs, with the film still strained.", "shortest_distance_across_A": "The shortest distance between an atom of the substrate and one of the film.", "contact_potential_eV": "The film's work function less the substrate's, on the bare faces that join."}, "search": ["the learned potential PET-MAD, with D3's dispersion, relaxed 32 placings of 2 pairs of endings, and has a work of separation of 5.19 J/m² for this one", "Ta₂C ends, before relaxing and in one cell of its face, in Ta, C at 1.3 Å, Ta at 2.5 Å", "Nb₃Ge ends, before relaxing and in one cell of its face, in Nb₂Ge, Nb at 1.3 Å, Nb₂Ge at 2.6 Å"], "other_endings": ["in the same DFT with Nb₃Ge ending in Nb, Nb₂Ge at 1.3 Å, Nb at 2.6 Å, which ranks 0.70 J/m² behind: contact potential −1.35 eV and work of separation 4.12 J/m², with a bare work function of 3.70 eV for Nb₃Ge and Nb–Ta nearest across (its joined cell's furthest atom, of Nb, moved 0.42 Å)"], "bonding": "shortest distance across 2.73 Å (Ge–Ta, the film's atom first); contacts within 1.17 times their covalent radii and 0.7 Å of both atoms' shortest: Ge–Ta 9.6 per nm² at 2.73–3.01 Å, Nb–Ta 27.6 per nm² at 2.79–3.38 Å", "structure": {"cell_A": [[0.0, 5.374, 0.0], [-15.513, 0.0, 0.0], [0.0, 0.0, 40.32]], "symbols": "Ta C Ta Ta C Ta Ta C Ta Ta C Ta Ta C Ta Ta C Ta Ta C Ta Ta C Ta Ta C Ta Ta C Ta Ta C Ta Ta C Ta Ta C Ta Ta C Ta Ta C Ta Ta C Ta Ta C Ta Ta C Ta Ta C Ta Ta C Ta Ta C Ta Ta C Ta Ta C Ta Ta C Ta Ta C Ta Ta C Ta Ta C Ta Ta C Ta Ta C Ta Ta C Ta Nb Nb Nb Ge Nb Nb Nb Ge Nb Nb Nb Ge Nb Nb Nb Ge Nb Nb Nb Ge Nb Nb Nb Ge Nb Nb Nb Ge Nb Nb Nb Ge Nb Nb Nb Ge Nb Nb Nb Ge Nb Nb Nb Ge Nb Nb Nb Ge Nb Nb Nb Ge Nb Nb Nb Ge Nb Nb Nb Ge", "substrate_atoms": 90, "positions_from_the_learned_potential_A": [[-10.86, 0.9, 7.3], [-12.41, 0.0, 8.57], [-12.41, 1.8, 9.81], [-10.86, 0.9, 12.23], [-12.41, 0.0, 13.48], [-12.41, 1.79, 14.73], [-10.86, 0.89, 17.14], [-12.42, 0.0, 18.37], [-12.41, 1.81, 19.62], [-12.41, 3.59, 7.3], [-13.96, 2.69, 8.57], [-13.96, 4.48, 9.81], [-12.41, 3.58, 12.23], [-13.96, 2.69, 13.48], [-13.96, 4.48, 14.73], [-12.41, 3.58, 17.12], [-13.96, 2.72, 18.38], [-13.96, 4.52, 19.63], [-7.76, 0.9, 7.3], [-9.3, 0.0, 8.57], [-9.3, 1.8, 9.81], [-7.76, 0.9, 12.23], [-9.31, 0.0, 13.48], [-9.31, 1.79, 14.73], [-7.75, 0.88, 17.17], [-9.3, 5.36, 18.4], [-9.33, 1.77, 19.65], [-9.31, 3.59, 7.3], [-10.85, 2.69, 8.57], [-10.85, 4.48, 9.81], [-9.31, 3.58, 12.23], [-10.86, 2.69, 13.48], [-10.86, 4.48, 14.73], [-9.3, 3.57, 17.15], [-10.86, 2.68, 18.37], [-10.87, 4.48, 19.61], [-4.65, 0.9, 7.3], [-6.2, 0.0, 8.57], [-6.2, 1.8, 9.81], [-4.65, 0.9, 12.23], [-6.21, 0.0, 13.48], [-6.21, 1.79, 14.73], [-4.65, 0.88, 17.16], [-6.2, 5.34, 18.41], [-6.2, 1.77, 19.6], [-6.2, 3.59, 7.3], [-7.75, 2.69, 8.57], [-7.75, 4.48, 9.81], [-6.21, 3.58, 12.23], [-7.76, 2.69, 13.48], [-7.76, 4.48, 14.73], [-6.21, 3.58, 17.17], [-7.77, 2.68, 18.4], [-7.78, 4.45, 19.7], [-1.55, 0.9, 7.3], [-3.1, 0.0, 8.57], [-3.1, 1.8, 9.81], [-1.55, 0.9, 12.23], [-3.1, 0.0, 13.48], [-3.1, 1.79, 14.73], [-1.55, 0.9, 17.14], [-3.1, 5.37, 18.4], [-3.09, 1.79, 19.69], [-3.1, 3.59, 7.3], [-4.65, 2.69, 8.57], [-4.65, 4.48, 9.81], [-3.1, 3.58, 12.23], [-4.65, 2.69, 13.48], [-4.65, 4.48, 14.73], [-3.1, 3.57, 17.15], [-4.64, 2.7, 18.41], [-4.63, 4.49, 19.69], [-13.96, 0.9, 7.3], [-15.51, 0.0, 8.57], [-15.51, 1.8, 9.81], [-13.96, 0.9, 12.23], [0.0, 0.0, 13.48], [0.0, 1.79, 14.73], [-13.97, 0.91, 17.12], [-15.5, 0.02, 18.39], [-15.48, 1.82, 19.68], [-15.51, 3.59, 7.3], [-1.55, 2.69, 8.57], [-1.55, 4.48, 9.81], [-15.51, 3.58, 12.23], [-1.55, 2.69, 13.48], [-1.55, 4.48, 14.73], [-0.0, 3.58, 17.14], [-1.54, 2.68, 18.4], [-1.54, 4.5, 19.6], [-14.14, 0.53, 33.02], [-15.38, 3.22, 31.75], [-12.89, 3.22, 31.75], [-1.21, 0.53, 31.83], [-14.13, 0.53, 30.66], [-1.21, 1.89, 29.33], [-1.21, 4.54, 29.34], [-14.14, 3.21, 29.24], [-14.14, 0.52, 28.07], [-15.44, 3.22, 26.79], [-12.83, 3.21, 26.79], [-1.21, 0.53, 26.79], [-14.13, 0.5, 25.43], [-1.18, 1.9, 24.31], [-1.22, 4.6, 24.27], [-14.13, 3.13, 24.4], [-14.14, 0.73, 22.59], [-15.44, 3.48, 21.98], [-12.81, 3.29, 21.95], [-1.28, 0.75, 21.84], [-8.97, 0.53, 33.02], [-10.21, 3.22, 31.75], [-7.72, 3.22, 31.75], [-11.55, 0.53, 31.83], [-8.96, 0.53, 30.66], [-11.55, 1.89, 29.33], [-11.55, 4.54, 29.34], [-8.97, 3.21, 29.24], [-8.96, 0.52, 28.07], [-10.27, 3.22, 26.79], [-7.66, 3.21, 26.79], [-11.55, 0.53, 26.79], [-8.96, 0.55, 25.44], [-11.57, 1.87, 24.29], [-11.54, 4.56, 24.28], [-8.98, 3.31, 24.42], [-8.94, 0.29, 22.64], [-10.24, 3.16, 21.97], [-7.67, 2.85, 22.05], [-11.5, 0.56, 21.86], [-3.8, 0.53, 33.02], [-5.04, 3.22, 31.75], [-2.55, 3.22, 31.75], [-6.38, 0.53, 31.83], [-3.79, 0.53, 30.66], [-6.38, 1.89, 29.33], [-6.38, 4.54, 29.34], [-3.8, 3.21, 29.24], [-3.79, 0.52, 28.07], [-5.1, 3.22, 26.79], [-2.49, 3.21, 26.79], [-6.38, 0.53, 26.79], [-3.79, 0.54, 25.44], [-6.36, 1.81, 24.29], [-6.39, 4.5, 24.34], [-3.79, 3.25, 24.4], [-3.81, 0.44, 22.64], [-5.13, 2.98, 22.01], [-2.51, 3.31, 21.97], [-6.36, 0.18, 21.85]], "relaxed_positions_A": [[-10.86, 0.9, 7.3], [-12.41, 0.0, 8.57], [-12.41, 1.8, 9.81], [-10.86, 0.9, 12.23], [-12.41, 0.0, 13.48], [-12.41, 1.79, 14.73], [-10.85, 0.89, 17.16], [-12.41, 0.0, 18.38], [-12.41, 1.8, 19.64], [-12.41, 3.59, 7.3], [-13.96, 2.69, 8.57], [-13.96, 4.48, 9.81], [-12.41, 3.58, 12.23], [-13.96, 2.69, 13.48], [-13.96, 4.48, 14.73], [-12.41, 3.58, 17.15], [-13.96, 2.71, 18.4], [-13.95, 4.52, 19.64], [-7.76, 0.9, 7.3], [-9.3, 0.0, 8.57], [-9.3, 1.8, 9.81], [-7.76, 0.9, 12.23], [-9.31, 0.0, 13.48], [-9.31, 1.79, 14.73], [-7.75, 0.88, 17.2], [-9.3, 5.36, 18.42], [-9.32, 1.77, 19.65], [-9.31, 3.59, 7.3], [-10.85, 2.69, 8.57], [-10.85, 4.48, 9.81], [-9.31, 3.58, 12.23], [-10.86, 2.69, 13.48], [-10.86, 4.48, 14.73], [-9.29, 3.58, 17.17], [-10.86, 2.68, 18.38], [-10.88, 4.48, 19.62], [-4.65, 0.9, 7.3], [-6.2, 0.0, 8.57], [-6.2, 1.8, 9.81], [-4.65, 0.9, 12.23], [-6.21, 0.0, 13.48], [-6.21, 1.79, 14.73], [-4.65, 0.89, 17.18], [-6.2, 5.35, 18.42], [-6.18, 1.78, 19.63], [-6.2, 3.59, 7.3], [-7.75, 2.69, 8.57], [-7.75, 4.48, 9.81], [-6.21, 3.58, 12.23], [-7.76, 2.69, 13.48], [-7.76, 4.48, 14.73], [-6.21, 3.57, 17.18], [-7.76, 2.67, 18.42], [-7.77, 4.44, 19.75], [-1.55, 0.9, 7.3], [-3.1, 0.0, 8.57], [-3.1, 1.8, 9.81], [-1.55, 0.9, 12.23], [-3.1, 0.0, 13.48], [-3.1, 1.79, 14.73], [-1.55, 0.91, 17.16], [-3.09, 5.38, 18.41], [-3.1, 1.79, 19.7], [-3.1, 3.59, 7.3], [-4.65, 2.69, 8.57], [-4.65, 4.48, 9.81], [-3.1, 3.58, 12.23], [-4.65, 2.69, 13.48], [-4.65, 4.48, 14.73], [-3.1, 3.58, 17.17], [-4.65, 2.7, 18.41], [-4.63, 4.5, 19.7], [-13.96, 0.9, 7.3], [-15.51, 0.0, 8.57], [-15.51, 1.8, 9.81], [-13.96, 0.9, 12.23], [0.0, 0.0, 13.48], [0.0, 1.79, 14.73], [-13.96, 0.92, 17.15], [-15.5, 0.03, 18.41], [-15.48, 1.84, 19.72], [-15.51, 3.59, 7.3], [-1.55, 2.69, 8.57], [-1.55, 4.48, 9.81], [-15.51, 3.58, 12.23], [-1.55, 2.69, 13.48], [-1.55, 4.48, 14.73], [0.0, 3.59, 17.16], [-1.54, 2.69, 18.42], [-1.54, 4.51, 19.62], [-14.2, 0.47, 33.08], [-15.44, 3.16, 31.81], [-12.95, 3.16, 31.81], [-1.27, 0.47, 31.88], [-14.19, 0.47, 30.71], [-1.27, 1.83, 29.39], [-1.27, 4.48, 29.39], [-14.2, 3.15, 29.3], [-14.2, 0.47, 28.13], [-15.5, 3.16, 26.84], [-12.89, 3.15, 26.85], [-1.27, 0.47, 26.85], [-14.2, 0.4, 25.43], [-1.27, 1.88, 24.39], [-1.32, 4.57, 24.29], [-14.19, 3.01, 24.44], [-14.2, 0.77, 22.51], [-15.46, 3.65, 22.05], [-12.87, 3.26, 21.97], [-1.33, 0.79, 21.86], [-9.03, 0.47, 33.08], [-10.27, 3.16, 31.81], [-7.78, 3.16, 31.81], [-11.61, 0.47, 31.88], [-9.02, 0.47, 30.71], [-11.61, 1.83, 29.39], [-11.61, 4.48, 29.39], [-9.03, 3.15, 29.3], [-9.02, 0.47, 28.13], [-10.33, 3.16, 26.84], [-7.72, 3.15, 26.85], [-11.61, 0.47, 26.85], [-9.02, 0.54, 25.44], [-11.62, 1.81, 24.33], [-11.61, 4.51, 24.32], [-9.03, 3.3, 24.47], [-9.01, 0.19, 22.57], [-10.28, 3.12, 22.0], [-7.77, 2.62, 22.11], [-11.59, 0.5, 21.89], [-3.86, 0.47, 33.08], [-5.1, 3.16, 31.81], [-2.61, 3.16, 31.81], [-6.44, 0.47, 31.88], [-3.85, 0.47, 30.71], [-6.44, 1.83, 29.39], [-6.44, 4.48, 29.39], [-3.86, 3.15, 29.3], [-3.85, 0.47, 28.13], [-5.16, 3.16, 26.84], [-2.54, 3.15, 26.85], [-6.44, 0.47, 26.85], [-3.85, 0.45, 25.46], [-6.38, 1.75, 24.33], [-6.43, 4.44, 24.41], [-3.85, 3.12, 24.43], [-3.87, 0.52, 22.62], [-5.24, 3.03, 22.0], [-2.58, 3.34, 21.98], [-6.4, 0.16, 21.9]], "largest_force_eV_per_A": 0.061}, "run_times": ["structure search with the learned potential PET-MAD and D3 (150 atoms): 244 s on 16 vCPUs (AMD EPYC).", "r²SCAN+rVV10 relaxation of a slab in our DFT code, 5 runs (60 to 150 atoms): 55 to 1,299 s each on 16 vCPUs (Intel Xeon).", "r²SCAN+rVV10 single point of a slab in our DFT code, 5 runs (60 to 150 atoms): 33 to 695 s each on 16 vCPUs (AMD EPYC, Intel Xeon)."]}